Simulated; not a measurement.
{"formula": "AgC5O3NH4S", "space_group": "C2", "property": "one free layer's structure and bands, and the energy to peel it off the crystal", "method": {"name": "r²SCAN+rVV10, with HSE06 for the gap that is marked so", "program": "dft", "known_error": "In our tests its exfoliation energies lay within the wide scatter of measurements for three crystals and 35% under the one measurement for a fourth, the gaps of 11 monolayers were on average a fifth narrower than tunnelling spectra give on a substrate (which itself narrows them), and the ionisation energies of three dichalcogenides were within 0.15 eV of the usual values on a substrate, so that with the narrow gaps their affinities came out 0.4 to 0.6 eV too large, while wide-gap BN's ionisation energy was 1.5 eV too small. Those tests were all without HSE06."}, "notes": ["Energies are for each Å² that the layer has in the crystal.", "X lies along the layer's a, and Y along its b.", "The layer's values leave out spin–orbit coupling.", "The shortest contact between the crystal's layers is O–H.", "The layer was relaxed with about 14 Å of vacuum between its images, keeping its symmetry, and wasn't tested for distortions or unstable vibrations. Its cell is converged to about 0.3% by its stress, with any steps made between relaxations in fixed cells.", "The space group and the ground state are the bulk crystal's, as are the sizes of the errors in the later notes, though their warnings about the method hold for the layer too.", "The remaining notes are on the crystal's structure and ground state.", "r²SCAN+rVV10 puts Cu's and Ag's filled d levels too high, so such a compound's gap is typically 0.6 to 1.1 eV too narrow, and can close."], "caution": "Some of these results are doubtful; see the notes after them.", "structure": {"free_layer": {"layer_group_in_its_standard_setting": "p211", "cell": {"a": 4.89, "b": 17.123, "gamma": 90.0}, "columns": ["element", "x", "y", "height_Å"], "atoms": [["Ag", 0.1403, 0.0, 0.0], ["Ag", 0.4236, 0.5, 0.0], ["C", 0.6931, 0.2733, -1.22], ["C", 0.6327, 0.3517, -1.133], ["C", 0.3135, 0.6706, -0.537], ["C", 0.3622, 0.7501, -0.506], ["C", 0.558, 0.2214, -0.375], ["C", 0.558, 0.7786, 0.375], ["C", 0.3622, 0.2499, 0.506], ["C", 0.3135, 0.3294, 0.537], ["C", 0.6327, 0.6483, 1.133], ["C", 0.6931, 0.7267, 1.22], ["O", 0.5326, 0.0948, -1.723], ["O", 0.5081, 0.9139, -0.729], ["O", 0.9385, 0.1211, -0.352], ["O", 0.9385, 0.8789, 0.352], ["O", 0.5081, 0.0861, 0.729], ["O", 0.5326, 0.9052, 1.723], ["N", 0.4471, 0.3802, -0.259], ["N", 0.4471, 0.6198, 0.259], ["H", 0.8449, 0.2523, -1.921], ["H", 0.734, 0.3942, -1.764], ["H", 0.165, 0.6457, -1.218], ["H", 0.2516, 0.79, -1.147], ["H", 0.2516, 0.21, 1.147], ["H", 0.165, 0.3543, 1.218], ["H", 0.734, 0.6058, 1.764], ["H", 0.8449, 0.7477, 1.921], ["S", 0.6386, 0.1197, -0.446], ["S", 0.6386, 0.8803, 0.446]], "relaxed_in": "r²SCAN+rVV10"}, "bulk_crystal": {"cell": {"a": 14.829, "b": 5.332, "c": 7.956, "beta": 95.23}, "sites": [["Ag", "2a", 0, 0, 0], ["Ag", "2b", 0, 0.1071, 0.5], ["C", "4c", 0.1434, 0.2584, 0.2575], ["C", "4c", 0.165, 0.8707, 0.3848], ["C", "4c", 0.2174, 0.5429, 0.7646], ["C", "4c", 0.2278, 0.2491, 0.1952], ["C", "4c", 0.2498, 0.3485, 0.6707], ["O", "4c", 0.0474, 0.6415, 0.6889], ["O", "4c", 0.0889, 0.2583, 0.8448], ["O", "4c", 0.1078, 0.6678, 0.9853], ["N", "4c", 0.1132, 0.075, 0.3532], ["H", "4c", 0.0988, 0.4172, 0.2314], ["H", "4c", 0.1358, 0.7252, 0.4582], ["H", "4c", 0.2092, 0.1828, 0.6425], ["H", "4c", 0.2499, 0.9005, 0.8817], ["S", "4c", 0.105, 0.528, 0.8264]], "relaxed_in": "r²SCAN+rVV10", "starting_structure": "a measured one from the Crystallography Open Database"}}, "values": {"exfoliation_energy_meV_per_Å2": 28.8, "exfoliation_energy_meV_per_atom": 89, "layer_band_gap_eV": 1.51, "layer_gap_is_direct": true, "layer_valence_top_at": "X", "layer_conduction_bottom_at": "X", "layer_band_gap_hse06_eV": 2.65, "layer_ionisation_energy_eV": 4.87, "layer_electron_affinity_eV": 3.35, "layer_magnetic_order": "none", "layer_thickness_between_outermost_nuclei_Å": 3.84, "layer_strain_when_freed_percent": {"least": -8.3, "greatest": -1.9}, "layer_spacing_in_the_crystal_Å": 3.37, "shortest_contact_between_layers_Å": 2.38}, "ground_state": {"method": "r²SCAN+rVV10", "program": "dft", "energy_above_hull_meV_per_atom": 286, "magnetic_order": "none"}, "notes_on_the_results": {"notes": ["The layer changes its shape when it's freed, with atoms moving by up to 1.3 Å.", "Where the edges lie is less sure than the gap, since other valleys may come close.", "In HSE06, by the DFT code, at the same positions and without spin–orbit coupling, the layer's gap is 2.65 eV, direct or nearly so. The crystal's gap in HSE06 is 3.73 eV."]}, "run_times": {"this_property": ["r²SCAN+rVV10 single point, 5 runs (30 atoms): from 14 s to 19 s (both of those: 80 k-points) on 16 vCPUs (AMD EPYC), summing to 85 s.", "r²SCAN+rVV10 relaxation in a fixed cell, 8 runs (30 atoms, 10 k-points, cell with vacuum): from 39 s (9 steps) to 48 s (11 steps) on 16 vCPUs (AMD EPYC), summing to 5.7 min.", "r²SCAN+rVV10 single point with band energies, 2 runs (30 atoms, 10 k-points, cell with vacuum): 35 s (bands at 24 k-points) and 46 s (bands at 36 k-points) on 16 vCPUs (AMD EPYC).", "HSE06 single point with band energies (30 atoms, 4 k-points, bands at 1 k-point, cell with vacuum): 37 s on 32 vCPUs (AMD EPYC).", "HSE06 single point with band energies (30 atoms, 36 k-points, bands at 3 k-points): 51 s on 16 vCPUs (AMD EPYC).", "Together these used 2.8 vCPU-hours."]}}